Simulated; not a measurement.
{"formula": "Mn2Pd3Pt2", "space_group": "C2/m", "property": "plasma frequency and Fermi velocity", "method": {"name": "r²SCAN", "program": "The DFT code and BoltzTraP2 26.3.1", "known_error": "In our tests on 28 metals, its plasma frequencies missed the measured ones by 13% in the median and were mostly too high, most of all in the magnets Fe and FeSn, at 1.7 and 2.6 times the measured."}, "notes": ["BoltzTraP2 interpolated the bands from 12721 irreducible k-points. The sums over the Fermi surface are at 300 K, without spin–orbit coupling. The plasma frequency is Drude's, unscreened. All electrons are taken to have one mean free path λ, which isn't calculated. Correlations that make electrons heavier are left out.", "These are the figures of the magnetic order that is given, and can change much with that order.", "The remaining notes are on the crystal's structure and ground state.", "A non-collinear magnetic order, of which none was calculated, may be lower.", "r²SCAN can give a metal moments that are too large, or that the real one lacks, and can choose the wrong order."], "structure": {"cell": {"a": 8.802, "b": 3.854, "c": 6.232, "beta": 98.61}, "sites": [["Mn", "4i", 0.4263, 0, 0.2842], ["Pd", "2a", 0, 0, 0], ["Pd", "4i", 0.2834, 0, 0.8551], ["Pt", "4i", 0.1377, 0, 0.4259]], "relaxed_in": "r²SCAN", "starting_structure": "a calculated one from the Alexandria database"}, "values": {"plasma_frequency_eV": 2.82, "rms_fermi_velocity_1e5_m_per_s": 2.31, "resistivity_times_mean_free_path_1e-16_ohm_m2": 18.0, "lowest_plasma_frequency_eV": 2.43, "highest_plasma_frequency_eV": 3.28, "resistivity_times_mean_free_path_along_best_axis_1e-16_ohm_m2": 14.0, "resistivity_times_mean_free_path_along_worst_axis_1e-16_ohm_m2": 21.4}, "ground_state": {"method": "r²SCAN", "program": "dft", "energy_above_hull_meV_per_atom": 41, "magnetic_order": "antiferromagnetic"}, "notes_on_the_results": {"notes": ["The plasma frequency is 3.28 eV along [10−1], 2.68 at 19° from [101] and 2.43 along b, with a root mean square of 2.82. On their own k-mesh, these sums have 0.85 states per eV and atom at the Fermi level.", "The resistivity times λ is 14.0 × 10⁻¹⁶ Ω m² at 19° from a, 20.6 at 19° from the normal to the ab plane and 21.4 along b, with a harmonic mean of 18.0."]}, "run_times": {"this_property": ["r²SCAN single point with band energies, 68 runs (14 atoms, 432 k-points, spin-polarised): from 23 s (bands at 111 k-points) to 3.0 min (bands at 320 k-points) on 16 vCPUs, summing to 84 min.", "BoltzTraP2, band interpolation and Boltzmann transport, 4 runs (14 atoms): from 5 s (16 bands, 111 irreducible k-points) to 22 s (18 bands, 2,100 irreducible k-points) on 4 vCPUs (AMD EPYC), summing to 40 s.", "BoltzTraP2, band interpolation and Boltzmann transport, 2 runs (14 atoms, 18 bands): 1.8 min (6,090 irreducible k-points) and 8.6 min (12,721 irreducible k-points) on 32 vCPUs (Intel Xeon).", "Together these used 28 vCPU-hours."]}}